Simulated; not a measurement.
{"material": "amorphous SiO₂/largely crystalline HfO₂ with an oxide layer of 75% Zr and 25% Dy", "family": "dipole layers between amorphous silica and largely crystalline hafnia", "design": {"dopant": "Dy", "codopant": "Zr", "share": 75}, "added_cations_1e14_per_cm2": {"Dy": 1.81, "Zr": 5.44}, "method": "Learned potentials made this structure. NEP89 quenched the two films, and PET-MAD relaxed them, and then, with every mass set to 25 u, melted the middle of the stack at 5000 K, held it at 3200 K for 4.5 ps, cooled it to 1400 K in 9 ps and then to 100 K, and relaxed it. r²SCAN in our DFT code at 500 eV (PAW, Γ point, dipole correction) then relaxed it for up to 12 steps, towards 0.12 eV/Å. Atoms tagged 0 stayed where the potentials put them, and those tagged 2 moved as one body. The undoped stacks' and crystalline oxides' values were calculated beforehand in our DFT code, with the same PAW files. A threshold shift is the vacuum step of a blank, which is the same stack with a layer of HfO₂, less this stack's. The learned potential is poor for open 4f shells, so it melted Y in place of Dy, and only the DFT relaxation tells the two apart. There Dy is trivalent, with its 4f electrons held in the core, so their levels are left out of the gap.", "check_against_measurements": "This method missed its check: for six elements, differences between mean shifts were 0.32 V off, where 0.25 was allowed and predicting no change gives 0.44. That supports a large change's direction, and not its size. The other quantities are unchecked. Measured with Dy alone, in other stacks: about −0.25 V from a 1 nm cap, of which an unknown share reached the interface (Van Elshocht et al., Journal of Vacuum Science and Technology B 27, 209, 2009). No measured shift was compared for Zr.", "limits": "There is no silicon channel, gate metal or fixed charge, and the layer was put at the interface by hand. The potentials have no explicit long-range electrostatics. PET-MAD's energies favour large dipoles more than r²SCAN's do, so it probably exaggerates differences between layers. The slab's free faces can set its gap. The melt's height is fixed by an assumed volume for each oxide, which the added thickness mostly repeats.", "note": "This is one small glass. Its step scatters from glass to glass by 0.6 to 1.2 V, depending on the layer, so only the mean of many is a prediction. A state's shares are as our DFT code divides it among the atoms, and another division would give other shares.", "caution": "Some of these results are doubtful; see the notes after them.", "zero_of_the_shifts": "The blank only adds HfO₂ to HfO₂, which should shift nothing, yet its vacuum step lies 0.26 ± 0.05 V from that of the stack with no layer, for an unknown cause. So the zero of these shifts is unsure by about that much, and those from the blank were mostly more negative than the measured ones. This layer's mean shift is negative from the blank and positive from the stack with no layer, so the calculation doesn't show which way it moves a threshold.", "threshold_shift_of_all_cells_V": {"mean": -0.199, "standard_error": 0.063, "cells": 128, "mean_from_the_stack_with_no_layer": 0.065}, "r2SCAN": {"vacuum_step_hafnia_less_silica_eV": -1.282, "slab_gap_eV": 4.131, "highest_filled_state_shares": {"O": 0.94, "Si": 0.0, "Hf": 0.03, "Zr": 0.02, "Dy": 0.01}, "lowest_empty_state_shares": {"O": 0.38, "Si": 0.0, "Hf": 0.23, "Zr": 0.38, "Dy": 0.0}, "threshold_shift_V": 0.514, "largest_force_left_eV_per_angstrom": 0.184, "dopants": {"Dy": {"effective_coordination_number": 4.89, "oxygen_bond_angstrom": 2.244, "share_of_its_oxygens_on_Si": 0.45, "share_of_its_oxygens_on_Hf": 0.55}, "Zr": {"effective_coordination_number": 5.11, "oxygen_bond_angstrom": 2.074, "share_of_its_oxygens_on_Si": 0.23, "share_of_its_oxygens_on_Hf": 0.69}}, "Si_O_Si_bridges": 42, "oxygens_on_one_Si": 12, "O_O_bonds": 0}, "structure_from_the_learned_potentials": {"cell_angstrom": [10.5, 10.5, 29.0], "elements": "O Si Si O O Si Si O O Si O O O O O O Si Si O O O O O Si O O O O O Si O O Si Si Si O O O O O Si O Si O O Si O Si O O O O O O Si Si Si O Si O Si O O O O O Si Si Si O O O O O Hf O O O O O Hf O Hf O Hf O O O O Hf O O O O O Hf O Hf Hf O Hf O O Hf Hf O O O O Hf O O Hf O O Hf Hf O Hf Hf O Hf Hf O O O Hf O O O O Hf O Hf O O Hf Hf O O O O O O O O Zr O O O Dy O Zr O O Zr O Zr Dy Zr O O O O Zr O O", "tags": "10001001011011011111001100001111101001110010110010011001110010110010011122221221212122121122222112222121121211221221121211111121211221122211111111111111111111111111111", "positions_angstrom": [[0.741, 3.655, 10.773], [0.858, 0.258, 6.49], [0.683, 7.931, 6.142], [0.767, 7.976, 7.772], [6.436, 2.004, 13.69], [5.648, 7.048, 6.397], [1.409, 3.101, 6.555], [4.076, 5.302, 12.423], [6.904, 7.275, 5.344], [2.818, 1.313, 11.857], [8.431, 10.343, 11.195], [8.52, 2.298, 8.018], [4.325, 1.745, 12.182], [6.016, 10.406, 11.848], [2.857, 6.079, 7.862], [2.667, 10.234, 12.142], [1.118, 5.089, 15.589], [5.471, 0.914, 12.976], [0.191, 9.056, 12.033], [1.944, 8.921, 10.071], [10.346, 3.455, 6.297], [1.143, 9.414, 5.608], [3.714, 2.644, 14.809], [9.413, 9.081, 11.009], [4.306, 6.373, 5.741], [8.108, 4.556, 6.796], [7.948, 8.412, 7.429], [8.141, 2.042, 5.544], [8.557, 7.735, 11.187], [7.697, 2.634, 9.369], [9.291, 5.282, 11.454], [1.793, 6.24, 10.407], [5.081, 6.316, 11.635], [8.178, 8.204, 5.808], [6.944, 0.02, 10.57], [1.36, 10.481, 8.013], [1.685, 6.778, 5.614], [2.388, 1.721, 10.359], [6.516, 9.407, 9.459], [2.459, 7.799, 12.65], [8.206, 0.493, 6.098], [6.148, 6.028, 7.545], [9.736, 3.717, 11.459], [6.993, 0.261, 7.193], [4.97, 10.398, 14.135], [1.814, 8.926, 11.699], [1.627, 2.932, 8.142], [8.802, 3.104, 6.621], [9.941, 9.31, 9.507], [5.395, 8.51, 7.126], [6.852, 3.969, 9.047], [8.752, 2.843, 10.559], [4.42, 6.514, 10.115], [9.749, 0.4, 6.612], [2.838, 5.842, 6.268], [1.938, 3.142, 9.719], [8.131, 6.229, 10.793], [6.651, 5.872, 11.344], [6.639, 9.308, 7.861], [1.596, 1.596, 5.922], [2.17, 2.52, 14.451], [2.412, 4.269, 5.982], [5.193, 7.605, 12.635], [6.741, 1.443, 9.839], [9.667, 7.594, 5.619], [8.064, 9.692, 5.103], [3.051, 5.843, 9.492], [0.899, 9.18, 8.863], [7.376, 5.182, 8.113], [8.254, 6.06, 9.162], [9.651, 3.251, 13.008], [3.148, 4.204, 9.742], [4.577, 6.614, 22.086], [4.247, 8.363, 23.896], [3.098, 10.114, 23.47], [7.055, 4.864, 23.85], [8.661, 10.285, 18.026], [9.5, 8.366, 23.894], [7.098, 10.117, 21.891], [5.042, 4.822, 16.037], [0.434, 1.364, 22.364], [8.457, 5.146, 19.531], [5.691, 4.863, 22.372], [5.906, 8.403, 20.177], [3.101, 3.113, 23.468], [1.803, 4.869, 23.846], [6.059, 4.916, 20.328], [7.104, 6.608, 21.889], [5.808, 1.448, 16.492], [7.313, 10.06, 19.763], [4.574, 3.114, 22.077], [4.573, 10.116, 22.086], [9.825, 6.617, 22.081], [1.802, 1.364, 23.836], [9.499, 4.869, 23.897], [2.146, 10.105, 19.81], [0.66, 2.978, 18.355], [8.354, 6.614, 23.474], [5.689, 1.366, 22.375], [9.497, 1.36, 23.892], [8.352, 3.115, 23.479], [8.442, 8.278, 19.638], [1.849, 3.118, 21.884], [2.127, 3.025, 19.757], [5.603, 2.983, 15.261], [7.104, 3.114, 21.892], [6.083, 6.734, 18.092], [9.825, 3.118, 22.088], [0.708, 1.364, 20.298], [9.838, 1.424, 18.753], [9.818, 10.114, 22.076], [7.058, 8.363, 23.842], [9.499, 7.648, 15.192], [1.849, 10.111, 21.883], [1.853, 6.613, 21.884], [7.169, 3.238, 19.72], [7.118, 6.626, 19.804], [4.243, 1.368, 23.896], [3.972, 4.729, 17.728], [3.101, 6.613, 23.472], [3.291, 1.28, 19.952], [4.754, 1.421, 18.388], [2.087, 6.622, 19.719], [2.211, 4.936, 16.723], [0.684, 4.813, 20.192], [0.74, 10.308, 18.33], [0.44, 4.868, 22.369], [0.712, 8.41, 20.15], [1.806, 8.366, 23.841], [8.774, 1.5, 15.779], [3.265, 8.422, 19.822], [8.352, 10.113, 23.472], [7.055, 1.368, 23.851], [10.025, 8.401, 18.309], [3.159, 4.802, 19.701], [4.245, 4.86, 23.891], [0.438, 8.367, 22.366], [5.687, 8.365, 22.372], [3.418, 6.722, 18.087], [6.075, 10.018, 18.105], [8.644, 3.037, 18.268], [8.071, 9.174, 15.21], [7.379, 4.049, 15.328], [8.444, 1.29, 20.134], [8.186, 6.52, 14.407], [1.871, 2.06, 12.931], [7.471, 0.097, 16.327], [3.368, 10.159, 17.806], [5.961, 1.344, 20.086], [8.84, 7.129, 17.02], [6.687, 6.348, 15.901], [1.521, 4.053, 14.36], [4.679, 8.298, 18.208], [0.555, 6.609, 18.341], [10.188, 4.475, 16.194], [4.238, 8.569, 14.122], [2.568, 9.148, 15.069], [10.067, 4.72, 18.417], [1.993, 5.675, 12.446], [1.765, 10.248, 16.362], [5.695, 3.298, 18.366], [0.203, 8.932, 16.399], [3.285, 2.794, 17.962], [5.082, 7.974, 15.884], [9.068, 3.239, 14.921], [0.754, 6.439, 14.781], [1.389, 1.546, 15.488]]}, "structure_after_r2SCAN": {"cell_angstrom": [10.5, 10.5, 29.0], "elements": "O Si Si O O Si Si O O Si O O O O O O Si Si O O O O O Si O O O O O Si O O Si Si Si O O O O O Si O Si O O Si O Si O O O O O O Si Si Si O Si O Si O O O O O Si Si Si O O O O O Hf O O O O O Hf O Hf O Hf O O O O Hf O O O O O Hf O Hf Hf O Hf O O Hf Hf O O O O Hf O O Hf O O Hf Hf O Hf Hf O Hf Hf O O O Hf O O O O Hf O Hf O O Hf Hf O O O O O O O O Zr O O O Dy O Zr O O Zr O Zr Dy Zr O O O O Zr O O", "tags": "10001001011011011111001100001111101001110010110010011001110010110010011122221221212122121122222112222121121211221221121211111121211221122211111111111111111111111111111", "positions_angstrom": [[0.728, 3.633, 10.734], [0.858, 0.258, 6.49], [0.683, 7.931, 6.142], [0.767, 7.976, 7.772], [6.583, 2.079, 13.634], [5.648, 7.048, 6.397], [1.409, 3.101, 6.555], [4.101, 5.311, 12.427], [6.904, 7.275, 5.344], [2.885, 1.384, 11.836], [8.367, 10.34, 11.213], [8.52, 2.298, 8.018], [4.341, 1.886, 12.365], [5.911, 10.466, 11.778], [2.857, 6.079, 7.862], [2.852, 10.27, 12.041], [0.64, 5.252, 15.152], [5.58, 0.995, 12.958], [0.21, 9.268, 12.0], [1.953, 8.951, 10.055], [10.346, 3.455, 6.297], [1.143, 9.414, 5.608], [3.237, 2.674, 14.754], [9.418, 9.142, 10.993], [4.306, 6.373, 5.741], [8.108, 4.556, 6.796], [7.948, 8.412, 7.429], [8.141, 2.042, 5.544], [8.677, 7.735, 11.197], [7.684, 2.628, 9.347], [9.257, 5.246, 11.421], [1.727, 6.285, 10.332], [5.064, 6.37, 11.628], [8.178, 8.204, 5.808], [6.908, 0.025, 10.537], [1.36, 10.481, 8.013], [1.685, 6.778, 5.614], [2.558, 1.779, 10.314], [6.509, 9.386, 9.46], [2.409, 7.878, 12.577], [8.206, 0.493, 6.098], [6.148, 6.028, 7.545], [9.717, 3.688, 11.418], [6.993, 0.261, 7.193], [5.178, 10.533, 14.198], [1.811, 9.049, 11.661], [1.627, 2.932, 8.142], [8.802, 3.104, 6.621], [9.936, 9.366, 9.493], [5.395, 8.51, 7.126], [6.852, 3.969, 9.047], [8.755, 2.799, 10.514], [4.362, 6.573, 10.13], [9.749, 0.4, 6.612], [2.838, 5.842, 6.268], [1.959, 3.163, 9.704], [8.145, 6.258, 10.783], [6.635, 5.973, 11.291], [6.639, 9.308, 7.861], [1.596, 1.596, 5.922], [1.737, 2.642, 14.238], [2.412, 4.269, 5.982], [5.098, 7.683, 12.602], [6.71, 1.446, 9.809], [9.667, 7.594, 5.619], [8.064, 9.692, 5.103], [3.022, 5.883, 9.477], [0.899, 9.18, 8.863], [7.376, 5.182, 8.113], [8.253, 6.076, 9.153], [9.519, 3.172, 12.935], [3.138, 4.257, 9.76], [3.972, 6.938, 21.6], [3.642, 8.688, 23.411], [2.493, 10.438, 22.986], [6.45, 5.188, 23.365], [8.08, 10.435, 17.608], [8.895, 8.691, 23.409], [6.493, 10.442, 21.406], [4.513, 5.054, 15.618], [-0.171, 1.688, 21.879], [7.893, 5.442, 19.146], [5.086, 5.188, 21.887], [5.31, 8.716, 19.681], [2.496, 3.438, 22.983], [1.198, 5.194, 23.362], [5.462, 5.243, 19.872], [6.499, 6.932, 21.404], [5.424, 1.93, 16.176], [6.739, 10.366, 19.267], [3.969, 3.438, 21.592], [3.968, 10.441, 21.601], [9.22, 6.942, 21.596], [1.197, 1.688, 23.352], [8.894, 5.194, 23.412], [1.539, 10.464, 19.335], [0.039, 3.323, 17.845], [7.749, 6.939, 22.989], [5.084, 1.691, 21.89], [8.892, 1.684, 23.407], [7.748, 3.44, 22.994], [7.864, 8.542, 19.216], [1.244, 3.442, 21.399], [1.478, 3.343, 19.274], [5.115, 3.318, 14.828], [6.499, 3.439, 21.407], [5.489, 6.929, 17.677], [9.22, 3.442, 21.603], [0.067, 1.682, 19.772], [9.19, 1.761, 18.076], [9.214, 10.439, 21.59], [6.453, 8.688, 23.357], [9.052, 7.775, 14.807], [1.244, 10.436, 21.398], [1.248, 6.938, 21.399], [6.612, 3.585, 19.247], [6.565, 6.916, 19.352], [3.638, 1.693, 23.411], [3.463, 5.056, 17.368], [2.496, 6.938, 22.987], [2.68, 1.619, 19.512], [4.157, 1.771, 17.944], [1.524, 6.938, 19.261], [1.681, 5.235, 16.334], [0.079, 5.117, 19.715], [0.149, 10.619, 17.826], [-0.165, 5.193, 21.884], [0.101, 8.76, 19.68], [1.201, 8.69, 23.356], [8.418, 1.663, 15.81], [2.652, 8.753, 19.379], [7.747, 10.438, 22.988], [6.45, 1.693, 23.366], [9.463, 8.713, 17.905], [2.557, 5.124, 19.273], [3.64, 5.184, 23.406], [-0.167, 8.692, 21.881], [5.082, 8.69, 21.887], [2.864, 7.036, 17.653], [5.53, 10.29, 17.573], [8.03, 3.466, 17.742], [7.761, 9.408, 14.87], [6.899, 4.34, 14.962], [7.813, 1.65, 19.501], [7.704, 6.756, 13.981], [1.73, 2.024, 12.74], [6.864, 0.295, 15.859], [2.812, 10.477, 17.399], [5.344, 1.609, 19.611], [8.334, 7.221, 16.618], [6.239, 6.53, 15.527], [1.256, 4.212, 13.995], [4.127, 8.588, 17.834], [0.017, 6.928, 17.909], [9.692, 4.661, 15.677], [4.014, 8.839, 13.874], [2.332, 9.635, 14.63], [9.468, 5.082, 17.935], [1.957, 5.766, 12.364], [1.242, 10.46, 15.943], [5.073, 3.659, 17.993], [-0.174, 9.029, 15.971], [2.697, 3.135, 17.553], [4.623, 8.19, 15.607], [8.5, 3.272, 14.66], [0.332, 6.575, 14.275], [0.751, 1.786, 15.18]]}, "notes_on_the_results": {"known_limit": "Where our DFT code holds a lanthanide's 4f shell in the core, it uses pslibrary's PAW files with an added f projector. That projector was set by agreement with VASP, so a repeat in VASP isn't wholly independent. "}, "run_times": ["melt and quench of 2 cells with the learned potential PET-MAD, 64 runs (167 atoms): 2,020 to 5,222 s each on 4 vCPUs (AMD EPYC, Intel Xeon).", "r²SCAN relaxation in our DFT code, 128 runs (167 atoms): 122 to 805 s each on 16 vCPUs (AMD EPYC, Intel Xeon).", "HSE06 single point in our DFT code, 4 runs (167 atoms): 458 to 646 s each on 16 vCPUs (AMD EPYC)."]}